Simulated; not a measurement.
{"step": "cyclo[C(O)CCHCHCHCH]* → cyclo[CCCHCHCHCH]* + O*", "face": "Ir(100)", "about": "Part of a network of reactions for the thermal atomic layer deposition of Ir on itself. The slab was cut from the crystal at rev-vdW-DF2's lattice (a = 3.859 Å), and is 7.7 Å thick, with its lowest 60% of atoms held. In rev-vdW-DF2 its surface energy is 22% above that of the lowest face that was tried, (111). In rev-vdW-DF2's tests of this slab with Cl, CO and an adatom, a finer k-mesh than the energies' moved an energy of adsorption by up to 0.009 eV (0.5%), a wider cell (where the site was the same) by 0.02 eV (0.9%), and more held layers by 0.06 eV (3.3%), where the percentages are of those energies' mean size. This face is as it was cut. A real clean Ir(100) takes on a denser, nearly hexagonal top layer, which many adsorbates undo, and which wasn't calculated.", "method": "Plane-wave PAW DFT in our DFT code. rev-vdW-DF2 made the structures and vibrations, from starts that learned potentials proposed, and r²SCAN+rVV10, optB88-vdW and RPBE are single points on those structures. optB88-vdW is close kin to rev-vdW-DF2, so their agreement shows little, and RPBE has no dispersion, so it binds large fragments too weakly. A star marks what is adsorbed. Each fragment is alone in its cell on a clean face, where a film that grows is crowded and rough. Energies are electronic, with no zero-point energy unless they say so. The slab is Ir80, with its lowest 48 atoms held, in a cell of 1.19 nm² by 27.5 Å, with a dipole correction. Its k-mesh is 2×2 shifted for structures and 3×3 shifted for energies, which are extrapolated from a Gaussian smearing of 0.2 eV. Each energy had a search for lower electronic states. rev-vdW-DF2's also tested for a magnet, and the other methods have spin only where it found one. Wavenumbers are with the slab held still, so by the reduced mass the stretch of a bond to one of its atoms is too low, by up to about half where that atom is much the lighter. Reactants and products are each at their lowest found, and apart, from runs that aren't among those timed here. Atoms count as bonded within 1.22 times the sum of their covalent radii plus 0.1 Å, and hollows of different stacking aren't told apart.", "search": "The learned potential PET-MAD began 18 scans and 40 guesses with the bonds half made, and refined the lowest, which it also tried at 24 other places. Another learned potential climbed from 32 copies of the lowest tops. DFT tried 2 of the lowest paths, and a lower one may exist. Moves between sites and conformers are taken to be faster than the step. One calculator jumped between all these structures, which is the likely cause of any warning on its trajectory's energy.", "known_errors": ["Against 15 barriers of small molecules on Ru, Rh, Ir and NiAl, derived from measurements (three are those of functionals that match molecular beams, one of them RPBE), the mean absolute error was 0.41 eV (46% of the mean size) in rev-vdW-DF2, 0.50 (55%) in r²SCAN+rVV10, 0.35 (39%) in optB88-vdW and 0.16 (18%) in RPBE. On average rev-vdW-DF2 put the 7 from the gas 0.56 eV (77%) too low, the 5 splittings on the surface 0.29 eV (31%) too low and the 3 recombinations 0.28 eV (22%) too high. In rev-vdW-DF2, 29 differences between them of over 0.2 eV (0.87 on average) were 58% off, and 86% had the right sign. So rev-vdW-DF2 missed our pass mark (0.2 eV and 25%, with differences under 50% off and 85% right in sign). RPBE met it. Trends between faces are barely tested. No measured case had a halogen, a precursor or a large ligand, or was on Mo or a silicide.", "A random 162 steps were searched again on PET-MAD alone, about three times as hard and from another seed. In rev-vdW-DF2 its top was over 0.1 eV lower (about 14% of a typical barrier) in 24, and that much higher in 11. Only 10 of the lower ones were converged saddles that lead to the products, and those were at most 0.5 eV lower.", "As a test of the program alone, VASP made r²SCAN+rVV10 single points on the same structures for 1099 steps of smaller fragments without spin. Its barriers differed from our DFT code's by a mean 0.004 eV (0.6% of their mean size), and by at most 0.03."], "outcome": "The top is a saddle that was converged on DFT's forces, with a negative curvature along its mode. DFT relaxations from its two sides gave the structures before and after it. Those could stop at 0.05 eV/Å, so either may be a shelf and no true minimum.", "top_above_the_reactants_eV": {"rev-vdW-DF2": 1.33, "r²SCAN+rVV10": 1.52, "optB88-vdW": 1.16, "RPBE": 0.97, "range": "0.55 eV, 44% of their mean size (0.36 eV without RPBE)"}, "reaction_energy_eV": {"rev-vdW-DF2": -0.44, "r²SCAN+rVV10": -0.41, "optB88-vdW": -0.54, "RPBE": -0.58, "range": "0.17 eV, 35% of their mean size (0.13 eV without RPBE)", "signs": "agree"}, "rates": {"about": "By transition-state theory, at kT/h over the highest in free energy of the top and the two sides, with no tunnelling, diffusion or count of equivalent paths. Where two fragments meet, a constant is per site, and is to be multiplied by both coverages. The adsorbate's atoms vibrate harmonically on a rigid slab, with imaginary modes and those under 50 cm⁻¹ raised to that, which understates the entropy of what is loosely bound.", "°C": [200, 300, 400], "forward": {"rev-vdW-DF2_zero_point_change_to_the_top_eV": -0.05, "rev-vdW-DF2_prefactor_over_the_top_at_300_°C_per_s": "6.7e+13", "log10_rate_constant_per_s": {"rev-vdW-DF2": [0.1, 2.6, 4.3], "r²SCAN+rVV10": [-1.9, 0.9, 2.9], "optB88-vdW": [1.9, 4.1, 5.6], "RPBE": [3.9, 5.7, 7.0], "range": [5.8, 4.8, 4.1], "range_without_RPBE": [3.8, 3.2, 2.7]}}, "backward": {"rev-vdW-DF2_zero_point_change_to_the_top_eV": -0.03, "rev-vdW-DF2_prefactor_over_the_top_at_300_°C_per_s": "2.4e+13", "log10_rate_constant_per_s": {"rev-vdW-DF2": [-5.2, -1.9, 0.4], "r²SCAN+rVV10": [-6.8, -3.3, -0.7], "optB88-vdW": [-4.5, -1.3, 0.9], "RPBE": [-2.9, 0.0, 2.0], "range": [3.9, 3.3, 2.7], "range_without_RPBE": [2.3, 2.0, 1.6]}}}, "in_rev-vdW-DF2": {"apart": {"cyclo[C(O)CCHCHCHCH]*": "O to 1 Ir; C to 1 Ir (×5); C to 2 Ir", "cyclo[CCCHCHCHCH]*": "C to 2 Ir (×2); C to 1 Ir (×2)", "O*": "O to 2 Ir"}, "along_the_path": {"before": {"eV_against_the_top_on_the_structures_mesh": -1.12, "parting_O1–C2_Å": 1.36, "bonded": "O to 2 Ir; C to 2 Ir"}, "top": {"eV_against_the_top_on_the_structures_mesh": 0.0, "parting_O1–C2_Å": 1.85, "bonded": "O to 2 Ir; C to 2 Ir (×2)"}, "after": {"eV_against_the_top_on_the_structures_mesh": -1.11, "parting_O1–C2_Å": 3.6, "bonded": "O to 2 Ir; C to 2 Ir (×2)"}}, "at_the_top": {"bonds_to_the_slab_Å": {"O1–Ir(s)": [1.97, 2.04], "C2–Ir(s)": [2.22, 2.25], "C3–Ir(s)": [2.06, 2.18]}, "own_bonds_Å": {"C2–C3": 1.46, "C3–C4": 1.44, "C4–C6": 1.37, "C6–C8": 1.42, "C2–C10": 1.43, "C8–C10": 1.37}, "bader_charge_e": -0.79, "bader_charges_e": {"O1": -0.72, "C2": -0.08, "C3": -0.21, "C4": 0.0, "C6": -0.0, "C8": 0.0, "C10": 0.02}, "work_function_eV": {"clean": 5.81, "with_it": 5.07}, "d_band_centre_of_the_bonded_atoms_when_clean_eV": -2.02, "largest_move_of_a_slab_atom_Å": 0.16, "wavenumbers_cm-1": "418i 70 96 136 197 265 273 366 388 440 487 590 616 656 704 792 873 926 954 959 1003 1094 1149 1186 1250 1362 1391 1473 1554 3062 3082 3093 3102", "structure_Å": "O1 0.00 0.00 1.48; C2 0.99 -1.54 1.75; C3 0.04 -2.63 1.65; C4 -0.07 -3.50 2.79; H5 -0.78 -4.33 2.74; C6 0.66 -3.28 3.93; H7 0.55 -3.95 4.79; C8 1.60 -2.21 4.00; H9 2.21 -2.09 4.90; C10 1.78 -1.36 2.94; H11 2.51 -0.55 2.98; Ir(s) -1.39 -0.06 0.09; Ir(s) 1.52 -0.07 0.13; Ir(s) 1.52 -2.89 0.08; Ir(s) -1.28 -2.82 0.07"}}, "run_times": ["a search for a fragment's poses with the learned potential PET-MAD (91 atoms): 891 s on 16 vCPUs (Intel Xeon).", "a search for a step's saddles with the learned potential PET-MAD (91 atoms): 1,230 s on 16 vCPUs (Intel Xeon).", "rev-vdW-DF2 search for a saddle and its ends in our DFT code, with the learned potential PET-MAD choosing the steps (91 atoms): 1,463 s on 16 vCPUs (Intel Xeon).", "rev-vdW-DF2 relaxation of a slab in our DFT code (80 atoms): 58 s on 16 vCPUs (Intel Xeon).", "rev-vdW-DF2 single point on a slab in our DFT code, with a search for lower electronic states, 3 runs (80 to 91 atoms): 70 to 659 s each on 16 vCPUs (AMD EPYC, Intel Xeon).", "r²SCAN+rVV10 single point on a slab in our DFT code, with a search for lower electronic states, 2 runs (80 to 91 atoms): 261 to 744 s each on 16 vCPUs (AMD EPYC, Intel Xeon).", "optB88-vdW single point on a slab in our DFT code, with a search for lower electronic states, 2 runs (80 to 91 atoms): 65 to 157 s each on 16 vCPUs (AMD EPYC, Intel Xeon).", "RPBE single point on a slab in our DFT code, with a search for lower electronic states, 2 runs (80 to 91 atoms): 49 to 62 s each on 16 vCPUs (AMD EPYC, Intel Xeon).", "searches for saddles and their ends with a learned potential, and not DFT (91 atoms): 21 s on one shared H100.", "rev-vdW-DF2 force constants of an adsorbate by finite differences in our DFT code, 2 runs (91 atoms): 909 to 1,034 s each on 16 vCPUs (AMD EPYC)."]}